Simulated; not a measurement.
{"formula": "HfNbC2", "space_group": "R-3m", "property": "surface energy and work function", "of": {"face": "(0 0 0 1)", "termination": "half a plane of Hf, with C at 1.35 Å beneath it as cut"}, "method": {"name": "r²SCAN on a slab", "program": "dft", "known_error": "In our r²SCAN tests, work functions were 0.2 eV too low on average and up to 0.7 (37 faces of 16 crystals), and five elements' mean surface energies within 21% of measurement; compounds' are untested."}, "notes": ["The surface stress is rough: in our test on one face of a metal, it went from 0.8 to 1.9 N/m with the mesh and the thickness.", "The cut leaves half of one plane on each side, and a face that ends in a whole plane can have very different values.", "The cut breaks 33.5 Hf–C (2.30 Å), 33.5 Hf–Nb (3.22 Å) and 22.3 Hf–Hf (3.22 Å) bonds per nm², for the two new faces together.", "The slab is bare and stoichiometric. A learned potential (PET-OMat) chose its cut and starting positions, from which r²SCAN relaxed it. A reconstruction may have been missed, and no other thickness was tried.", "The values leave out spin–orbit coupling."], "values": {"surface_energy_J_per_m2": 3.99, "work_function_eV": 3.51, "tensile_surface_stress_averaged_over_directions_N_per_m": 1.6, "outer_atoms_move_out_from_slab_middle_A": {"Hf": -0.23}}, "structure": {"cell": {"a": 3.218, "c": 15.81}, "sites": [["Hf", "3a", 0, 0, 0], ["Nb", "3b", 0, 0, 0.5], ["C", "6c", 0, 0, 0.2477]], "relaxed_in": "r²SCAN", "starting_structure": "a calculated one from the Materials Project", "slab": {"atoms": 24, "thickness_A": 15.8, "surface_cell": {"a": 3.22, "b": 5.57, "gamma": 90.0}}}, "ground_state": {"method": "r²SCAN", "program": "dft", "energy_above_hull_meV_per_atom": 0, "magnetic_order": "none"}, "notes_on_the_results": {"notes": ["Another cut of this face gives 3.91 J/m²."]}, "run_times": {"this_property": ["The learned potential PET-OMat, first guess at the structure, which DFT may not use (4 atoms): 9 s on 4 vCPUs (Intel Xeon).", "The learned potential PET-OMat, screening and relaxations of candidate slabs, 3 runs (at most 112 atoms): from 29 s (1 face) to 81 s (13 faces) on 16 vCPUs, summing to 2.3 min.", "r²SCAN relaxation in a fixed cell (28 atoms, 72 k-points, cell with vacuum, 6 steps): 54 s on 4 vCPUs (AMD EPYC 9R05).", "r²SCAN single point, 2 runs: 52 s (4 atoms, 4,437 k-points) and 84 s (28 atoms, 153 k-points, cell with vacuum) on 4 vCPUs (Intel Xeon 6975P-C).", "r²SCAN relaxation in a fixed cell, 5 runs (cell with vacuum): from 26 s (24 atoms, 84 k-points, 4 steps) to 93 s (48 atoms, 42 k-points, 6 steps) on 16 vCPUs (AMD EPYC), summing to 4.6 min.", "r²SCAN single point, 7 runs: from 25 s (8 atoms, 2,160 k-points) to 94 s (48 atoms, 90 k-points, cell with vacuum) on 16 vCPUs (AMD EPYC), summing to 6.0 min.", "r²SCAN single point (4 atoms, 4,080 k-points): 65 s on 4 vCPUs (AMD EPYC).", "Together these used 3.7 vCPU-hours.", "These runs were for 6 cuts of its faces together."]}}